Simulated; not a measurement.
{"formula": "K3NaMgCl6", "space_group": "R-3c", "property": "refractive index and optical absorption", "method": {"name": "r²SCAN+rVV10 by independent particles, moved to HSE06's gap, without excitons, local fields, phonons or spin–orbit coupling", "program": "dft", "known_error": "In our tests on 54 crystals with direct gaps over 1.2 eV, it missed the refractive index measured below the gap by 3% on average, while Abbe numbers were about a quarter too high, and absorption near the edge was often only half the measured."}, "notes": ["The onsets rest on HSE06's gap, which is too narrow in such halides, and leave out excitons, which lower a real edge and so take back part of that error. In our tests on five, that gap lay from 1.5 eV under the measured edge of absorption to 0.3 above it.", "The remaining notes are on the crystal's structure and ground state.", "The gap of a halide in r²SCAN+rVV10 is typically 25 to 35% too narrow, by our tests."], "values": {"refractive_index_at_long_wavelengths": 1.61, "electronic_permittivity": 2.58, "refractive_index_at_589_nm": 1.62, "refractive_index_at_589_nm_by_polarisation": {"across c": 1.62, "along c": 1.63}, "birefringence_at_long_wavelengths": 0.002, "birefringence_at_589_nm": 0.002, "abbe_number": 52, "onset_of_direct_absorption_at_1_per_μm_eV": 6.72, "onset_above_band_gap_eV": 0.08, "onset_of_direct_absorption_at_10_per_μm_eV": 7.39, "direct_absorption_at_589_nm_per_μm": 0, "efficiency_of_an_ideal_solar_cell_0.5_μm_thick_by_direct_absorption_percent": 0.0}, "structure": {"cell": {"a": 11.903, "c": 13.74}, "sites": [["K", "18e", 0.3768, 0, 0.25], ["Na", "6a", 0, 0, 0.25], ["Mg", "6b", 0, 0, 0], ["Cl", "36f", 0.0271, 0.1813, 0.3912]], "relaxed_in": "r²SCAN+rVV10", "starting_structure": "a guess, made by putting other elements into another crystal's structure, and relaxing or resizing it with learned potentials"}, "ground_state": {"method": "r²SCAN+rVV10", "program": "dft", "energy_above_hull_meV_per_atom": 0, "magnetic_order": "none"}, "notes_on_the_results": {"notes": ["Every transition is moved up by 0.73 eV, which makes the least direct gap 6.70 eV, as in HSE06. The band gap in HSE06 is 6.63 eV, and without phonons nothing is absorbed between the two.", "The transition across r²SCAN+rVV10's least direct gap, at Γ, is allowed: its Kane energy 2|p|²/m is 5.48 eV, as a mean over polarisations (8.2 across c and 0.00 along c). That is summed over the 2 transitions within about 0.03 eV of the lowest. Another strong transition lies only 0.08 eV higher, and isn't counted.", "Some polarisation reaches 1 per μm at 6.71 eV, and at 6.80 eV all of them do, a spread of 0.10 eV. By axis, it is first reached at 6.71 eV across c and 6.80 eV along c.", "Up to 14 eV, the mean ε₂, smoothed by 0.1 eV, has peaks of 4.6 at 10.7 eV and 3.8 at 11.6 eV."]}, "run_times": {"this_property": ["HSE06 single point with band energies (22 atoms, 3×3×3 k-mesh, bands at 3 k-points): 42 s on 16 vCPUs (AMD EPYC).", "r²SCAN+rVV10 single point with independent-particle optics (22 atoms, 32 k-points, 198 bands, k·p interpolation between the k-points): 75 s on 4 vCPUs (AMD EPYC).", "r²SCAN+rVV10 single point with independent-particle optics (22 atoms, 32 k-points, 1 k-point for the optics, 64 empty bands): 37 s on 4 vCPUs (AMD EPYC).", "Together these used 19 vCPU-minutes."]}}